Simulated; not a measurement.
{"formula": "Ta3NbS6", "space_group": "P6_322", "property": "orbital make-up of the electronic states", "method": {"name": "r²SCAN, with Löwdin's projections of the states", "program": "our DFT code", "known_error": "In our tests on 61 crystals, our DFT code and VASP agreed within 0.05 eV on a centre and 1 point on a share nine times in ten, but another choice of orbitals often changes a share by 10 to 60% of itself, and typically moves a centre by 0.1 eV, or by 0.3 for an early metal's d and 0.7 for a metal's p."}, "notes": ["Our DFT code projects the states on free atoms' orbitals, made orthogonal by Löwdin's method, and our own script averages over energy, so counts and shares are approximate.", "A shell's centre is the mean energy of the middle 80% of its filled states, over all its element's atoms, and its marks are the means around their 10% and 90% points. Its count includes its share of the bonds, so a formally empty shell has one too.", "Energies are from the valence-band top, and states are counted down to −17 eV. A shell may have gaps between its marks, so its centre is a mean and needn't be a level. Weight in a distant band can pull a mark far out, and the centre too.", "The shares of the highest filled and the lowest empty state are means over any states that are degenerate with them. Those within 0.3 eV can differ, since a flatter band nearby can outweigh that state.", "The rest of the states lies in shells that aren't named, such as most elements' outer s, or in no orbital, as between the atoms. Most metals' empty p shells aren't projected on, so their neighbours' counts and shares take in part of that weight.", "These states are calculated without spin–orbit coupling, which would split Ta 5d.", "The remaining notes are on the crystal's structure and ground state.", "r²SCAN can choose the wrong magnetic order, or give one to a crystal that really has none."], "caution": "The crystal's structure or ground state is in some doubt; see the notes after the results.", "structure": {"cell": {"a": 5.774, "c": 12.749}, "sites": [["Ta", "2a", 0, 0, 0], ["Ta", "4f", "1/3", "2/3", 0.5015], ["Nb", "2c", "1/3", "2/3", 0.25], ["S", "12i", 0.0002, 0.3318, 0.8772]], "relaxed_in": "r²SCAN", "starting_structure": "a calculated one from the Open Quantum Materials Database"}, "values": {"filled_shells": {"Ta 5d": {"electrons_per_atom": 4.0, "centre_eV": null, "lower_mark_eV": null, "upper_mark_eV": -1.1}, "Nb 4d": {"electrons_per_atom": 4.1, "centre_eV": -3.34, "lower_mark_eV": null, "upper_mark_eV": -0.8}, "S 3p": {"electrons_per_atom": 4.4, "centre_eV": -5.0, "lower_mark_eV": -7.1, "upper_mark_eV": -3.1}}, "shares_within_0.3_eV_of_the_valence_band_top_percent": {"Ta 5d": 62, "S 3p": 19, "Nb 4d": 14, "the rest": 5}, "shares_within_0.3_eV_of_the_conduction_band_bottom_percent": {"Nb 4d": 41, "Ta 5d": 26, "S 3p": 22, "the rest": 12}, "shares_of_the_highest_filled_state_percent": {"Ta 5d": 69, "S 3p": 23, "the rest": 8}, "shares_of_the_lowest_empty_state_percent": {"Nb 4d": 36, "Ta 5d": 29, "S 3p": 23, "the rest": 13}}, "ground_state": {"method": "r²SCAN", "program": "our DFT code", "energy_above_hull_meV_per_atom": 0, "magnetic_order": "antiferromagnetic"}, "notes_on_the_results": {"notes": ["Part of Ta 5d lies far down, among the s bands, which pull its lower mark down to −10.3 eV, and can pull its centre too, which comes out at −3.96 eV, so neither is given as a value.", "Part of Nb 4d lies far down, among the s bands, which pull its lower mark down to −9.3 eV, so that isn't given as a value.", "The remaining notes are on the crystal's structure and ground state.", "Calculated moments can open a gap as narrow as this crystal's in one that is really a metal, as r²SCAN's do in TaSe₂, though a real gap may also be wider."]}, "run_times": {"this_property": ["Our DFT code, r²SCAN single point with density of states (20 atoms, 108 k-points, 605-point k-mesh for the density of states, spin-polarised): 1.7 min on 16 vCPUs (AMD EPYC)."]}}